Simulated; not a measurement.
{"material": "amorphous Ta₀.₉Sr₀.₁O₂.₃₅ on GaAs", "family": "amorphous insulators on silicon, germanium and other cubic channels", "design": {"channel": "GaAs", "host": "Ta", "guest": "Sr", "share": 0.1, "nitrogen": 0}, "what": "one cell of amorphous Ta₀.₉Sr₀.₁O₂.₃₅", "formula": "Sr3Ta26O68", "method": "Quenched from the melt with the learned potential PET-MAD, which also gave the vibrations, and relaxed with its cell in r²SCAN (our DFT code). The gap with vibrations is from one snapshot, so its difference from the gap at rest is noisy. A gap is at Γ. It passes over one filled level for every 20 anions, and up to as many empty ones that are spread over fewer than ten atoms. The optical permittivity is from r²SCAN in VASP.", "check_against_measurements": {"summary": "This method failed its check, against internal photoemission from one group on 12 channels and photoemission from seven groups on silicon. Between channels, a change in the insulator's conduction edge over the channel's valence edge was 0.68 eV off (root mean square), where 0.5 was allowed and predicting no change gives 0.70. A change of insulator was 0.69 eV off for electrons, against 0.64, and 0.87 for holes, against 0.92. Without silica, both were about twice as far off as predicting no change. Against internal photoemission, the conduction edges of insulators other than silica lay 0.5 eV too low on silicon, on average, and 0.5 eV too high on germanium. Barriers for holes were 0.7 eV too high on average, and Al₂O₃'s and HfO₂'s on silicon 0.9 to 2.3 eV too high. Nine of the alloy channels weren't compared, SiGe among them. The channel's gap, which the barrier for electrons subtracts, is unchecked, as are the density, the permittivity and the bonds.", "properties": {}}, "caveats": ["By our own rule, a cell is partly crystallised if its cations' strongest Bragg peak is over half a perfect crystal's. Glassy ones have 0.15 to 0.4 of it, and some lie between.", "The hybrid's gaps of these glasses can miss those of real films by about 2 eV either way. Silica's is 9.9 eV against a measured 8.9 (Afanas'ev and Stesmans, 2000)."], "quench_ps": 14.4, "partly_crystallised": false, "density_g_cm3": 7.219, "optical_permittivity_zz": 4.231, "gap_ev": {"r2scan": 4.007, "hse06": 5.076, "dielectric_dependent_pbe0": 5.716, "dielectric_dependent_pbe0_with_vibrations": 5.606}, "cations": {"Sr": {"anions_around": 6.667, "median_bond_angstrom": 2.665}, "Ta": {"anions_around": 5.577, "median_bond_angstrom": 1.942}}, "largest_force_left_ev_angstrom": 0.057, "structure_from_learned_potential": {"lattice_angstrom": [[11.207, 0.0, 0.0], [0.0, 11.207, 0.0], [0.0, 0.0, 11.207]], "sites_fractional": [["O", 0.4445, 0.8418, 0.9971], ["O", 0.6915, 0.0645, 0.0971], ["O", 0.921, 0.2036, 0.7098], ["O", 0.6936, 0.1581, 0.7272], ["Ta", 0.7809, 0.2634, 0.6094], ["O", 0.0987, 0.9119, 0.7435], ["O", 0.9628, 0.6275, 0.0935], ["Ta", 0.1936, 0.02, 0.6657], ["Ta", 0.8381, 0.7992, 0.5841], ["O", 0.91, 0.9065, 0.1807], ["O", 0.1717, 0.5458, 0.1682], ["Ta", 0.1429, 0.1086, 0.3971], ["O", 0.8982, 0.2785, 0.4855], ["O", 0.5692, 0.6268, 0.9507], ["O", 0.2913, 0.4389, 0.5951], ["Sr", 0.5637, 0.4965, 0.3788], ["O", 0.9259, 0.0981, 0.041], ["O", 0.6643, 0.613, 0.221], ["Ta", 0.8994, 0.9164, 0.0131], ["O", 0.9606, 0.4218, 0.1673], ["O", 0.0726, 0.415, 0.6775], ["O", 0.9923, 0.3654, 0.9285], ["Ta", 0.7987, 0.1873, 0.0961], ["O", 0.3554, 0.6105, 0.0423], ["Ta", 0.3404, 0.149, 0.883], ["Ta", 0.9439, 0.3539, 0.3445], ["O", 0.7369, 0.6187, 0.7958], ["O", 0.7594, 0.6426, 0.5616], ["Ta", 0.6936, 0.5191, 0.6581], ["O", 0.2485, 0.0963, 0.0028], ["O", 0.4996, 0.757, 0.7799], ["O", 0.6171, 0.8645, 0.1763], ["O", 0.2485, 0.9342, 0.5416], ["Sr", 0.4316, 0.8038, 0.5654], ["Ta", 0.0593, 0.494, 0.0311], ["Ta", 0.078, 0.7446, 0.804], ["O", 0.0236, 0.9897, 0.3804], ["O", 0.4681, 0.2793, 0.6062], ["Ta", 0.3902, 0.6898, 0.8968], ["O", 0.5597, 0.7261, 0.4051], ["O", 0.1349, 0.6533, 0.67], ["Ta", 0.4225, 0.4168, 0.7067], ["Ta", 0.0369, 0.2922, 0.7827], ["Ta", 0.3671, 0.15, 0.2483], ["Ta", 0.9608, 0.8372, 0.3345], ["O", 0.6973, 0.8297, 0.7031], ["O", 0.0952, 0.7557, 0.2782], ["O", 0.2104, 0.4132, 0.0035], ["O", 0.4372, 0.023, 0.1641], ["O", 0.8384, 0.2381, 0.248], ["O", 0.7618, 0.5182, 0.0348], ["O", 0.3301, 0.2886, 0.1693], ["O", 0.0376, 0.8447, 0.965], ["O", 0.9264, 0.7549, 0.7281], ["O", 0.4864, 0.1062, 0.9537], ["Ta", 0.239, 0.6519, 0.2946], ["Ta", 0.627, 0.4483, 0.965], ["O", 0.8064, 0.4012, 0.7146], ["O", 0.2448, 0.636, 0.4627], ["Ta", 0.1512, 0.5233, 0.5635], ["O", 0.5869, 0.4275, 0.7996], ["O", 0.8152, 0.4665, 0.3295], ["O", 0.7804, 0.7986, 0.9792], ["O", 0.7141, 0.2994, 0.9994], ["O", 0.3183, 0.1605, 0.4186], ["O", 0.3387, 0.036, 0.7559], ["O", 0.1208, 0.1371, 0.5643], ["O", 0.7817, 0.8545, 0.413], ["O", 0.8615, 0.9955, 0.8588], ["O", 0.85, 0.7049, 0.2778], ["O", 0.5259, 0.5348, 0.6125], ["O", 0.3314, 0.7709, 0.2492], ["O", 0.3628, 0.5171, 0.2758], ["O", 0.6309, 0.9376, 0.8834], ["O", 0.2233, 0.0487, 0.2548], ["O", 0.165, 0.1868, 0.793], ["Ta", 0.6742, 0.7667, 0.2974], ["Ta", 0.5118, 0.1594, 0.493], ["O", 0.4985, 0.4211, 0.0641], ["O", 0.0696, 0.6018, 0.8991], ["O", 0.6777, 0.172, 0.5026], ["Ta", 0.3312, 0.4587, 0.1163], ["O", 0.8367, 0.9697, 0.6165], ["Ta", 0.6572, 0.7487, 0.8615], ["Ta", 0.7389, 0.0004, 0.7534], ["O", 0.3728, 0.3119, 0.8318], ["Sr", 0.2354, 0.8978, 0.0916], ["O", 0.5147, 0.1987, 0.3234], ["O", 0.4987, 0.0058, 0.5354], ["O", 0.247, 0.77, 0.8654], ["O", 0.9796, 0.772, 0.4945], ["Ta", 0.836, 0.5605, 0.1821], ["O", 0.0811, 0.243, 0.3252], ["O", 0.0553, 0.4692, 0.4317], ["O", 0.6896, 0.395, 0.535], ["Ta", 0.5468, 0.9663, 0.0451], ["O", 0.3657, 0.5532, 0.7997]]}, "structure_after_r2scan": {"lattice_angstrom": [[11.473, 0.129, -0.528], [0.129, 11.117, 0.042], [-0.528, 0.042, 10.946]], "sites_fractional": [["O", 0.4318, 0.8532, 0.9889], ["O", 0.7055, 0.0455, 0.087], ["O", 0.9227, 0.2035, 0.7185], ["O", 0.6941, 0.1764, 0.7218], ["Ta", 0.7839, 0.2669, 0.604], ["O", 0.088, 0.9162, 0.7318], ["O", 0.9592, 0.6222, 0.0974], ["Ta", 0.1892, 0.0252, 0.6808], ["Ta", 0.8234, 0.8144, 0.5768], ["O", 0.9065, 0.9006, 0.1732], ["O", 0.1777, 0.5558, 0.1687], ["Ta", 0.1703, 0.0816, 0.4089], ["O", 0.903, 0.276, 0.4906], ["O", 0.5658, 0.6305, 0.947], ["O", 0.2874, 0.4241, 0.5922], ["Sr", 0.581, 0.425, 0.3197], ["O", 0.9263, 0.0961, 0.0237], ["O", 0.6684, 0.5965, 0.2183], ["Ta", 0.8924, 0.916, 0.9991], ["O", 0.976, 0.4154, 0.1767], ["O", 0.0815, 0.4089, 0.689], ["O", 0.9914, 0.3633, 0.9354], ["Ta", 0.8038, 0.1733, 0.0931], ["O", 0.3587, 0.6232, 0.0407], ["Ta", 0.3452, 0.1653, 0.8941], ["Ta", 0.959, 0.33, 0.3457], ["O", 0.7257, 0.6135, 0.7891], ["O", 0.7593, 0.6497, 0.5437], ["Ta", 0.697, 0.5286, 0.6365], ["O", 0.2898, 0.1373, 0.0456], ["O", 0.4845, 0.7618, 0.7703], ["O", 0.6218, 0.8462, 0.1568], ["O", 0.2466, 0.954, 0.542], ["Sr", 0.4385, 0.8148, 0.5489], ["Ta", 0.0569, 0.4962, 0.038], ["Ta", 0.0673, 0.7458, 0.8016], ["O", 0.0453, 0.979, 0.3729], ["O", 0.4804, 0.2899, 0.5946], ["Ta", 0.3867, 0.6993, 0.8901], ["O", 0.5607, 0.7456, 0.3946], ["O", 0.1126, 0.6494, 0.6692], ["Ta", 0.4289, 0.4266, 0.7011], ["Ta", 0.0396, 0.2902, 0.794], ["Ta", 0.3642, 0.15, 0.2318], ["Ta", 0.9598, 0.8323, 0.3344], ["O", 0.6802, 0.8231, 0.6885], ["O", 0.0855, 0.7373, 0.2968], ["O", 0.2105, 0.4212, 0.0018], ["O", 0.4582, 0.024, 0.1694], ["O", 0.8633, 0.2081, 0.2505], ["O", 0.7643, 0.5162, 0.0288], ["O", 0.3315, 0.3139, 0.1994], ["O", 0.033, 0.8503, 0.9581], ["O", 0.912, 0.7656, 0.7296], ["O", 0.496, 0.1195, 0.9562], ["Ta", 0.2419, 0.6534, 0.3119], ["Ta", 0.618, 0.4528, 0.9771], ["O", 0.8088, 0.4086, 0.7074], ["O", 0.2448, 0.6328, 0.4825], ["Ta", 0.1482, 0.5164, 0.5706], ["O", 0.5821, 0.4152, 0.8139], ["O", 0.8174, 0.4357, 0.313], ["O", 0.7772, 0.7929, 0.9676], ["O", 0.7047, 0.2991, 0.0255], ["O", 0.3472, 0.1303, 0.4201], ["O", 0.334, 0.0334, 0.7823], ["O", 0.1305, 0.1467, 0.5704], ["O", 0.7791, 0.8609, 0.3958], ["O", 0.8204, 0.9894, 0.8483], ["O", 0.8522, 0.6921, 0.2872], ["O", 0.5275, 0.539, 0.616], ["O", 0.3133, 0.7888, 0.28], ["O", 0.3724, 0.537, 0.2841], ["O", 0.6077, 0.9349, 0.8715], ["O", 0.2281, 0.0488, 0.2483], ["O", 0.1635, 0.1734, 0.8171], ["Ta", 0.6741, 0.7531, 0.2931], ["Ta", 0.5165, 0.1613, 0.4985], ["O", 0.4966, 0.4269, 0.0796], ["O", 0.0608, 0.6068, 0.9028], ["O", 0.6784, 0.1796, 0.4868], ["Ta", 0.3317, 0.4723, 0.1199], ["O", 0.799, 0.9808, 0.6092], ["Ta", 0.6503, 0.7473, 0.8494], ["Ta", 0.6905, 0.0076, 0.7325], ["O", 0.3752, 0.3131, 0.822], ["Sr", 0.2423, 0.8985, 0.0856], ["O", 0.5106, 0.2051, 0.3218], ["O", 0.5381, 0.018, 0.5944], ["O", 0.2379, 0.7717, 0.8592], ["O", 0.9693, 0.7955, 0.5076], ["Ta", 0.841, 0.5504, 0.1857], ["O", 0.0983, 0.2291, 0.3457], ["O", 0.0524, 0.4657, 0.4342], ["O", 0.6879, 0.4006, 0.517], ["Ta", 0.5484, 0.9655, 0.0407], ["O", 0.3651, 0.5576, 0.7896]]}, "run_times": ["r²SCAN and HSE06 on the channel's crystal in our DFT code (8 atoms): 46 s on 16 vCPUs (Intel Xeon).", "melt, quench and vibrations of the glass with PET-MAD, 6 runs (97 atoms): 2,061 to 2,220 s each on 4 vCPUs (AMD EPYC).", "r²SCAN relaxation of the glass in our DFT code, 6 runs (97 atoms): 237 to 556 s each on 16 vCPUs (AMD EPYC, Intel Xeon).", "levels of the glass in our DFT code, once with HSE06 and twice with dielectric-dependent PBE0, 6 runs (97 atoms): 220 to 418 s each on 16 vCPUs (AMD EPYC, Intel Xeon).", "melt and quench of the insulator on the channel with PET-MAD, 10 runs (227 atoms): 499 to 1,467 s each on 16 vCPUs (AMD EPYC, Intel Xeon).", "r²SCAN relaxation of the stack in our DFT code, 10 runs (227 atoms): 198 to 867 s each on 16 vCPUs (Intel Xeon)."]}